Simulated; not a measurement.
{"formula": "Ca5(PO4)3Br", "space_group": "P6_3/m", "property": "lattice thermal conductivity", "of": {"temperature_K": 300}, "method": {"name": "the phonons' Boltzmann equation with three-phonon, four-phonon and isotope scattering, and wave-like tunnelling between branches, on forces from r²SCAN", "program": "The DFT code, phono3py 4.13 and FourPhonon 1.3, with our own scripts for the force constants", "known_error": "In our test of r²SCAN near 300 K on 7 crystals with such strongly damped phonons, it was typically a factor of 1.4 from the measured value, and mostly too low."}, "notes": ["The crystal is taken as perfectly ordered, and any mixing of its elements on one kind of site, as in a solid solution, would usually lower the conductivity, and greatly if their masses differ widely.", "The conductivity is a mean over directions, for the perfect lattice as it is at 0 K, whether or not that survives to this temperature.", "The force constants were fitted to the forces in 34 randomly displaced supercells, with Born charges found by perturbation theory with r²SCAN.", "The strongest bonds set the cubic forces' share, which says little of a loosely held atom.", "The carriers' medians are weighted by the heat that each mode carries, and that of the free path needn't be the product of the other two. These medians follow whichever modes still carry the heat, so more scattering can raise them.", "Branches are counted from the lowest at each wavevector.", "The phonons' mesh has 125 wavevectors, and a listed mode's share of the heat is that of all its equivalent wavevectors together. The modes nearest Γ also stand for the longer waves that the mesh misses, so their shares, and those of the lowest frequencies, depend on the mesh. The four-phonon rates are sampled at random, so the lifetime and share of a mode that is scattered mostly that way can be far off.", "Tunnelling between branches is in the conductivity, and is left out of the shares of the heat and of the medians.", "Wavevectors q are in the reciprocal axes of the conventional cell.", "The remaining notes are on the crystal's structure and ground state.", "The gap in r²SCAN is typically 20 to 30% too narrow, by our tests."], "caution": "Some of these results are doubtful; see the notes after them.", "values": {"conductivity_W_per_m_K": 1.5, "conductivity_by_axis_W_per_m_K": {"a": 1.4, "b": 1.4, "c": 1.6}, "isotopically_pure_conductivity_W_per_m_K": 1.5, "conductivity_in_100_nm_grains_W_per_m_K": 1.4, "conductivity_by_axis_within_one_100_nm_grain_W_per_m_K": {"a": 1.3, "b": 1.3, "c": 1.5}, "frequency_below_which_heat_is_carried_in_100_nm_grains_cm-1": {"50%": 63, "90%": 218}, "percent_of_heat_by_the_lowest_three_branches_in_100_nm_grains": 45, "lattice_thermal_diffusivity_mm2_per_s": 0.67, "isochoric_heat_capacity_MJ_per_m3_K": 2.21, "heat_carriers": {"median_free_path_nm": 10, "median_speed_km_per_s": 2.9, "median_lifetime_ps": 3.5, "percent_of_heat_capacity_that_carries_half_the_heat": 0.57}, "frequency_below_which_heat_is_carried_cm-1": {"50%": 55, "90%": 200}, "percent_of_heat_by_frequency_cm-1": {"0 to 50": 47, "50 to 100": 28, "100 to 150": 10, "150 to 200": 5, "200 to 250": 3, "250 to 300": 2, "300 to 350": 2, "over 350": 4}, "percent_of_heat_by_branch": {"1": 14, "2": 29, "3": 7, "4": 13, "5": 2, "6": 6, "7 to 126": 31}, "modes_that_carry_the_most_heat": [{"branch": 2, "at": "q = (1/5, 0, 0)", "equivalent_wavevectors": 6, "frequency_cm-1": 28, "speed_km_per_s": 3.4, "lifetime_ps": 15, "percent_of_heat": 11.4}, {"branch": 4, "at": "q = (1/5, 0, 0)", "equivalent_wavevectors": 6, "frequency_cm-1": 46, "speed_km_per_s": 5.5, "lifetime_ps": 5.3, "percent_of_heat": 10.4}, {"branch": 2, "at": "q = (1/5, 0, 1/5)", "equivalent_wavevectors": 12, "frequency_cm-1": 44, "speed_km_per_s": 3.0, "lifetime_ps": 5.6, "percent_of_heat": 7.3}, {"branch": 1, "at": "q = (1/5, 0, 1/5)", "equivalent_wavevectors": 12, "frequency_cm-1": 43, "speed_km_per_s": 2.9, "lifetime_ps": 4.9, "percent_of_heat": 6.0}, {"branch": 1, "at": "q = (1/5, 0, 0)", "equivalent_wavevectors": 6, "frequency_cm-1": 27, "speed_km_per_s": 2.9, "lifetime_ps": 6.7, "percent_of_heat": 3.5}, {"branch": 2, "at": "q = (1/5, 1/5, 0)", "equivalent_wavevectors": 6, "frequency_cm-1": 48, "speed_km_per_s": 3.5, "lifetime_ps": 5.1, "percent_of_heat": 3.3}, {"branch": 2, "at": "q = (1/5, 1/5, 1/5)", "equivalent_wavevectors": 12, "frequency_cm-1": 56, "speed_km_per_s": 2.9, "lifetime_ps": 3.4, "percent_of_heat": 2.9}, {"branch": 1, "at": "q = (0, 0, 1/5)", "equivalent_wavevectors": 2, "frequency_cm-1": 35, "speed_km_per_s": 3.3, "lifetime_ps": 6.5, "percent_of_heat": 2.3}], "heat_capacity_weighted_anharmonic_linewidth_percent_of_frequency": 4.8, "cubic_forces_at_classical_thermal_displacements_percent_of_harmonic": 14, "four_phonon_percent_of_heat_carrying_phonons_scattering": 25, "tunnelling_percent_of_conductivity": 42}, "structure": {"cell": {"a": 9.811, "c": 6.688}, "sites": [["Ca", "4f", "1/3", "2/3", 0.0055], ["Ca", "6h", 0.2706, 0.0207, 0.25], ["P", "6h", 0.4147, 0.3806, 0.25], ["O", "6h", 0.1422, 0.6404, 0.25], ["O", "6h", 0.5368, 0.1343, 0.25], ["O", "12i", 0.0852, 0.3583, 0.5642], ["Br", "2b", 0, 0, 0]], "relaxed_in": "r²SCAN", "starting_structure": "a calculated one from the Materials Cloud three-dimensional crystals database, as copied in the data set Massive Atomic Diversity"}, "ground_state": {"method": "r²SCAN", "program": "dft", "energy_above_hull_meV_per_atom": 0, "magnetic_order": "none"}, "notes_on_the_results": {"notes": ["The conductivity would be 25% higher without four-phonon scattering, and unchanged in the relaxation-time approximation.", "Our own correction for the longest sound waves, which phono3py's mesh samples poorly, gives 10% of the conductivity.", "The grains' walls are taken to scatter every phonon. The conductivity in grains includes 0.63 W/(m K) of tunnelling, which was calculated again with the walls' scattering added to the modes' widths. The values by axis within one grain include tunnelling.", "Tunnelling isn't calculated again for the mean values without four-phonon scattering and with one isotope of each element, but is held at 0.63 W/(m K).", "By the fitted force constants, the lowest optical mode at Γ is 43 cm⁻¹, moving the atoms mostly along c, with 81% of its kinetic energy on Br and 13% on O; and the lowest mode of the waves that double the cell, at M, is 37 cm⁻¹, moving the atoms mostly along c, with 89% of its kinetic energy on Br. Under 40 cm⁻¹ the fit can be off by tens of cm⁻¹, and can hide a weak instability. A mode can be low because its atoms are heavy, so these shares needn't show which atom is held most loosely.", "At 300 K its phonons are strongly damped. Heat then also shifts their frequencies, which is left out, and can change the value by a third or more.", "A separate calculation of its harmonic spectrum, by frozen waves, found no imaginary mode at its own wavevectors."]}, "run_times": {"this_property": ["Drawing of randomly displaced supercells: 4 s on 4 vCPUs (AMD EPYC).", "r²SCAN single point, 38 runs: from 10 s (168 atoms, 1 k-point) to 28 s (210 atoms, 2 k-points) on 16 vCPUs (AMD EPYC), summing to 12 min.", "r²SCAN DFPT permittivity and Born charges with their ground state (42 atoms, 36 k-points, further k-points of its own for the field's response): 66 s on 16 vCPUs (AMD EPYC).", "phono3py and FourPhonon, phonon Boltzmann transport with three-phonon scattering and randomly sampled four-phonon processes, after a fit of force constants to given forces (42 atoms, 125 three-phonon q-points): 5.6 min on 16 vCPUs (AMD EPYC).", "Together these used 5.0 vCPU-hours."]}}